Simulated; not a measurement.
{"formula": "CeNiBiH2", "space_group": "P6_3/mmc", "property": "band gap", "method": {"name": "HSE06, without phonons or spin–orbit coupling", "program": "dft", "known_error": "In our tests HSE06 closed several narrow gaps, of up to 0.3 eV, and an optical one of 0.75 eV. A zero can also be false where the real crystal has a lower symmetry."}, "notes": ["The remaining notes are on the crystal's structure and ground state.", "r²SCAN leaves the 4f electron of trivalent Ce at the Fermi level, which can make an insulator a metal. A partly filled 4f shell has several states in r²SCAN, and a calculation can end in one that is up to 0.1 eV per atom above the lowest.", "r²SCAN can give a metal moments that are too large, or that the real one lacks, and can choose the wrong order."], "caution": "The crystal's structure or ground state is in some doubt; see the notes after the results.", "structure": {"cell": {"a": 4.46, "c": 8.747}, "sites": [["Ce", "2a", 0, 0, 0], ["Ni", "2c", "1/3", "2/3", 0.25], ["Bi", "2d", "1/3", "2/3", 0.75], ["H", "4f", "1/3", "2/3", 0.0697]], "relaxed_in": "r²SCAN", "starting_structure": "a calculated one, made by putting other elements into a structure from the Materials Project or the Crystallography Open Database and relaxing it with the learned potential PET-OMat"}, "values": {"band_gap_eV": 0.0}, "ground_state": {"method": "r²SCAN", "program": "dft", "energy_above_hull_meV_per_atom": 11, "band_gap_eV": 0.0, "band_gap_with_spin_orbit_eV": 0.0, "magnetic_order": "antiferromagnetic", "kind_of_order_is_decided_in_this_method": false}, "notes_on_the_results": {"notes": ["The valence and conduction bands overlap, by at least 0.28 eV.", "The remaining notes are on the crystal's structure and ground state.", "The magnetic order is undecided, since the states that were compared may fill their orbitals differently.", "Spin–orbit coupling takes the ground state's density of states at the Fermi level from 0.17 to 0.13 per eV per atom."]}, "run_times": {"this_property": ["HSE06 single point with band energies, with its SCF unconverged, 2 runs (20 atoms, 54 k-points, bands at 15 k-points, spin-polarised): 72 s to 2.9 min each on 16 vCPUs (AMD EPYC 9R45).", "PBEsol+U single point, 2 runs (20 atoms, 8 k-points, spin-polarised): 32 to 50 s each on 4 vCPUs (AMD EPYC).", "PBEsol+U search for the lowest filling of the orbitals (20 atoms, 8 k-points, spin-polarised, light settings): 29 s on 4 vCPUs (AMD EPYC 9R45).", "HSE06 single point with band energies (20 atoms, 54 k-points, bands at 15 k-points, spin-polarised): 9.3 min on 32 vCPUs (AMD EPYC).", "Together these used 6.2 vCPU-hours."]}}